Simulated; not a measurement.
{"formula": "LaCu2Sn2", "space_group": "I4/mmm", "property": "optical response and colour of a metal", "method": {"name": "r²SCAN", "program": "dft", "known_error": "In our tests on 21 metals, its reflectance near 633 nm missed the measured one by 4 percentage points in the median, but by 19 to 28 in copper, TiN and AuAl₂, and in an earlier test by 38 in VN."}, "notes": ["The spectrum is that of independent particles, without local fields or spin–orbit coupling. The free electrons' damping isn't calculated, but taken as 0.1 eV. The transitions between bands are smeared by 0.1 eV, and their lifetimes, which would smooth peaks and dips, are left out.", "A reflectance is a flat surface's at normal incidence, and the colour is that of its mirror reflection in daylight. They and ε are means over polarisations. The film is free-standing and has that mean ε, and the sunlight is AM1.5G. The sphere is far smaller than the wavelength, and a value for a range is a mean over photon energy.", "r²SCAN puts the filled d bands of Cu too high, so any transitions from them begin too low, in a true metal by some tenths of an eV. r²SCAN misplaces the f levels of La, so the transitions from or to them are unreliable.", "The lowest plasmon is taken as the first energy at which ε₁ rises through zero with an ε₂ under 2, or under 5 if that zero is sharp. The strongest peak of energy loss can lie far higher. Over 8 eV ε₁ often grazes zero, so the plasmon can be many eV wide, and another zero could have counted. Its energy hasn't been tested against measurement."], "caution": "The crystal's structure or ground state is in some doubt; see the notes after the results.", "structure": {"cell": {"a": 4.462, "c": 10.919}, "sites": [["La", "2a", 0, 0, 0], ["Cu", "4d", 0, 0.5, 0.25], ["Sn", "4e", 0, 0, 0.3698]], "relaxed_in": "r²SCAN", "starting_structure": "a guess, made by putting other elements into another crystal's structure, and relaxing or resizing it with learned potentials"}, "values": {"unscreened_plasma_energy_of_free_electrons_eV": 4.88, "least_unscreened_plasma_energy_over_polarisations_eV": 4.74, "polarisation_of_plasmon_and_onset": "none, as they are those of the mean ε", "lowest_plasmon_eV": 13.2, "interband_onset_eV": null, "reflectance_percent": {"450 nm": 51, "550 nm": 51, "633 nm": 49, "650 nm": 50}, "permittivity_at_633_nm": {"ε1": 2.1, "ε2": 16}, "interband_ε2": {"0.5 eV": 12, "0.75 eV": 24, "1 eV": 26, "1.25 eV": 22, "1.5 eV": 18, "2 eV": 16, "3 eV": 14, "5 eV": 9.3}, "colour_CIELAB": {"L*": 76, "a*": -1, "b*": 0, "C*": 1}, "sunlight_absorbed_by_an_opaque_piece_percent": 45, "daylight_through_a_10_nm_film_percent": 26, "width_of_hyperbolic_range_eV": 0.0, "absorption_of_a_small_sphere_in_water_um2_per_um3": {"400 to 700 nm": 15, "700 to 1350 nm": 6.6}, "mean_interband_ε2_from_800_to_2500_nm": 22}, "ground_state": {"method": "r²SCAN", "program": "dft", "energy_above_hull_meV_per_atom": 19, "magnetic_order": "none"}, "notes_on_the_results": {"notes": ["The free electrons' plasma energy is 4.88 eV (4.7 across c and 5.1 along c). The mean ε₁ first rises through zero at 1.55 eV, but with an ε₂ of 18 that is too damped to count as a plasmon. The lowest zero that is sharp, or has little loss, is the plasmon at 13.20 eV.", "Up to 8 eV, the mean ε₂ of the transitions between bands has a local peak of 28 at 0.9 eV. It is already over 1 at 0.3 eV, the lowest energy that is looked at, so no onset is given. A clear window, in which it stays under 1 just above the plasmon, is looked for only where the plasmon lies under 5 eV.", "At 633 nm, by axis, ε is 5.4 + 16i across c and −4.5 + 18i along c. Depending on the polarisation, it reflects 45% across c and 57% along c, a contrast of 12 points.", "The absorption of a small sphere of it in water has no strong, clear peak between 0.5 and 5 eV, but rises to 57 μm² per μm³ by 5 eV. The sphere's plasmon needs ε₁ near −3.5 and a small ε₂.", "From 1.39 eV to 2.77 eV, ε₁ is negative for one polarisation and positive for another, and that is the widest of several such stretches. But to count as hyperbolic it has to be larger in size than ε₂ in both, and no such range is 0.05 eV wide. Within that stretch it comes nearest at 2.00 eV, where ε is 5.9 + 16i across c and −4.4 + 17i along c.", "The remaining notes are on the crystal's structure and ground state.", "The crystal lies 19 meV per atom above another structure of this formula, a measured one (COD 1524265) in space group P4/nmm."]}, "run_times": {"this_property": ["r²SCAN single point with independent-particle optics (5 atoms, 576 k-points, 83 bands, k·p interpolation between the k-points): 69 s on 4 vCPUs (Intel Xeon)."]}}